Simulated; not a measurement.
{"formula": "Zr3Pt2AuZn3", "space_group": "P-62m", "property": "Mössbauer parameters", "of": {"nucleus": "197Au"}, "method": {"name": "r²SCAN", "program": "dft", "known_error": "Those of linear gold(I) were 11 to 38% too small, and those of square-planar gold(III) up to 1.9 mm/s off, most of all where the measured one is near zero."}, "notes": ["Spin–orbit coupling is left out, which can move the gradients at and beside Pt and Au. In our tests it moved some heavy elements' by next to nothing, and Bi's in Bi₂Se₃ by over half.", "The line was fitted to shifts from −1.47 to +2.45 mm/s, so one outside that range may be further off."], "values": {"sites": {"Au": {"isomer_shift_mm_per_s": null, "quadrupole_splitting_mm_per_s": 2.14, "Vzz_1e21_V_per_m2": 20.2, "asymmetry": 0, "Vzz_axis": "along c"}}}, "structure": {"cell": {"a": 7.259, "c": 3.471}, "sites": [["Zr", "3f", 0.4019, 0, 0], ["Pt", "2d", "1/3", "2/3", 0.5], ["Au", "1a", 0, 0, 0], ["Zn", "3g", 0.7281, 0, 0.5]], "relaxed_in": "r²SCAN", "starting_structure": "a calculated one from the Open Quantum Materials Database"}, "ground_state": {"method": "r²SCAN", "program": "dft", "energy_above_hull_meV_per_atom": 0, "magnetic_order": "none"}, "notes_on_the_results": {"notes": ["The parameters are for atoms at rest. Velocities are for the γ ray of 77.3 keV. The splitting has the sign of eQVzz, for the ground level's tabulated quadrupole moment Q of +547 mb (Stone, IAEA, INDC(NDS)-0833, 2021).", "At Au the isomer shift comes out as +4.97 mm/s.", "By Löwdin's projections in the DFT code, Au's d orbitals hold 9.64 electrons, and dxy + dx²−y² − (dxz + dyz)/2 − dz² is −0.07, with z along the axis of Vzz. These counts move charge from anions to cations, so they compare only between sites with like neighbours, and to about 0.03 electron. A positive imbalance makes Vzz more positive, but uneven p orbitals, which aren't counted, often outweigh it.", "The isomer shift is against a source in Pt, from the density at the nucleus by a straight line that is fitted to the measured shifts of 12 sites. It misses those by nearly a fifth of their range, so the shift isn't given as a value."]}, "run_times": {"this_property": ["r²SCAN single point with electric field gradients (9 atoms, 3,456 k-points): 88 s on 4 vCPUs (Intel Xeon).", "r²SCAN single point with electric field gradients on a coarser k-mesh as a check (9 atoms, 1,458 k-points): 54 s on 4 vCPUs (Intel Xeon).", "r²SCAN single point (9 atoms, 686 k-points): 41 s on 4 vCPUs (AMD EPYC).", "Together these used 12 vCPU-minutes."]}}